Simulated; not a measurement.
{"defect": "C in place of O", "place": "9.2 Å from the electrode's outer plane at interface 1, in the monoclinic HfO₂", "stack": "monoclinic HfO₂(001) between Ti₃AlC(001) electrodes", "series": ["C in place of O, in a stack of monoclinic HfO₂(001) between Ti₃AlC(001) electrodes, by its depth", "Impurities in place of O in the middle of the oxide, in a stack of monoclinic HfO₂(001) between Ti₃AlC(001) electrodes, by the element", "C in place of O in the middle of the oxide, for monoclinic HfO₂ between electrodes, by the electrode"], "model": "The clean cell has 276 atoms and an area of 132 Å², with sides of 11.5 and 11.6 Å. It repeats the electrode and the oxide with no vacuum, so it's a shorted capacitor with two interfaces, whose outer planes of metal are 18.8 Å apart. The electrode is 5 atomic planes of cubic antiperovskite Ti₃AlC(001), ending in its planes of Ti and Al, as a stand-in for TiAlC. It's strained by −1.7% and −3.0% in the plane, to fit the oxide, which has r²SCAN's lattice. The oxide has its exact formula, with no further oxygen for the electrode. From interface 1 to 2, its planes of 10 cations have 10, 20, 20, 20, 20, 20 and 10 O atoms before, between and after them. The learned potential PET-MAD annealed its faces from 2200 K, with springs that kept the electrode whole and the layers from mixing. r²SCAN took the lowest of 2 such stacks, tried 14 local disturbances on it (none of the last round lowered it by over 0.06 eV), and relaxed its atoms and period. It is one model, and a real interface has many structures.", "method": "Plane-wave PAW DFT, with waves that fade out about a cutoff of 510 eV and end at 561, a shifted 2×2×1 k-mesh and 0.2 eV of Gaussian smearing, extrapolated to none. The meta-GGA r²SCAN and the screened hybrid HSE06 each relaxed all the atoms, and the meta-GGA LAK is a single point on r²SCAN's structures. Each functional's last run had a search for lower electronic states, and a free spin unless a note says otherwise. A hybrid gives the oxide the widest gap of these, and is the least suited to the metal. The learned potential PET-MAD relaxed 13 starts at this site. r²SCAN relaxed 3 of the resulting forms, and then the lowest with its ions moved as for a higher and a lower charge. HSE06 began from r²SCAN's lowest, from any near rival of another charge, and with those moves if a level lay near the Fermi level. Before r²SCAN's lowest form was chosen, another learned potential relaxed 64 distortions of the best so far, which gave no new form to try. The lattice is the clean stack's. Every formation energy includes r²SCAN's step to a 4×4×1 mesh, which is +0.01 eV. The oxide's band edges are its bulk's in the same functional, lined up by the potential at its inner atoms. The cell is neutral, so any charge on the defect comes from the electrodes, whose Fermi level sets it. Every value is for this cell's 7.5 × 10¹³ defects per cm², with no correction to a lone defect. Inside the oxide that density favours smaller charges, lowers a positive defect's levels and raises a negative one's. No value has vibrations or temperature.", "known_errors": "Against 10 measured barriers for electrons, in stacks with stoichiometric interfaces, HSE06 was 1.34 eV off on average (42% of their size), mostly too low. That failed our check, as it did no better between like cases than predicting no change. Against 8 measured barriers for electrons, in stacks with oxidised interfaces, HSE06 was 0.80 eV off on average (25% of their size), mostly too low. That failed our check, as it did no better between like cases than predicting no change. A defect's shift of the barrier had the measured sign in 9 of 9 cases in HSE06, as a median over sites, though 7 of those medians were under 0.1 eV. No formation energy or size of a shift was checked. Where this model's barriers differ from a real gate's, a defect inside the oxide can take another charge there, and its energy differs by about its charge times that. In r²SCAN, doubling the cell's area (at one k-point) lowered the formation energies of charged defects inside the oxide by 0.07 to 0.21 eV in HfO₂ (four cases, averaging 3.5% of their mean size) and by 0.4 to 0.5 eV in SiO₂ (three, 23%). It moved two in amorphous Al₂O₃ by −0.1 and +0.7 eV, the second of which had rebuilt the small cell's glass, and two at an interface by up to 0.06 eV. A harder search, from other random starts, agreed within 0.02 eV in 22 of 23 sampled cases, and lowered one O vacancy in a glass by 1.4 eV (23%). Both used only PET-MAD. Further starts from another learned potential lowered 5 of 50 cases by over 0.1 eV, by a median of 0.4 eV (19%) and up to 4.8, and the method says whether this case had those. No search annealed, so a lower form can still be missed, above all in a glass.", "notes": ["In r²SCAN the bonding also changed over 5 Å from the defect (Hf265–O270), which is particular to this model, and the bands' shifts include that dipole.", "By a continuum model that is good to about a factor of two, with a charge of −2 its periodic copies raise the formation energy by roughly 0.2 eV, against a lone defect's between the same electrodes.", "With a free spin HSE06 makes a false magnet of this electrode (0.12 μB on its average atom), so its values here have no spin.", "In LAK and r²SCAN the spins of far atoms differ from the clean stack's, which adds noise to that energy."], "conventions": "A formation energy exchanges atoms with graphite and O₂ molecules. A solid element has its r²SCAN structure and no spin. Edges and peaks count from the Fermi level, and the near atoms' places from the defect, with z rising through the oxide from interface 1 to 2. The barrier runs from the Fermi level to the oxide's conduction edge, and HSE06's is for its own relaxed stack. The bands' shift fades towards a far electrode because the two are shorted. A peak is one in the density of Kohn–Sham states on the oxide's atoms near the defect, between −5 and +2.8 eV, and isn't a charge transition level. An orbital of both spins that lay wholly on those atoms would count as two states. The defect's charge state counts from the clean site, and is inferred from the count of electrons, the spin and the electrode's gain of Bader electrons, where those agree. Other charge states are given if they were found within 0.7 eV in r²SCAN, or 0.35 in HSE06. The electrode's gain is a tenth to four fifths of the charge, since the oxide's polarisation offsets part of it, and its outer layer can take part.", "the_site_in_the_clean_stack_in_r²SCAN": [{"atom": "O180", "bonds_angstrom": ["Hf 2.03", "Hf 2.08", "Hf 2.14"], "bader_charge": -1.34}], "formation_energy_eV": {"HSE06": 6.06, "LAK": 6.48, "r²SCAN": 6.26}, "inferred_charge_state": {"HSE06": "−2", "LAK": "−2", "r²SCAN": "−2"}, "electron_barrier_of_the_clean_interface_eV": {"HSE06": 0.84, "LAK": 0.69, "r²SCAN": 0.57}, "agreement_of_the_functionals": {"formation_energy": "the same sign in all, with a spread of 0.42 eV, or 7% of its mean size"}, "relaxed_structure": {"HSE06": {"bonds_angstrom": {"C277": {"Hf171": 2.09, "Hf201": 2.12, "Hf175": 2.15, "Hf205": 2.3}}, "largest_move_of_a_host_atom_angstrom": {"within 5 Å": 0.6, "beyond": 0.29}, "near_atoms_angstrom": {"C277": [0.0, 0.0, 0.0], "Hf171": [-1.7, -0.19, -1.21], "Hf201": [-0.43, 1.57, 1.35], "Hf175": [1.84, 0.79, -0.78], "Hf205": [0.75, -1.53, 1.55], "O189": [2.4, -1.08, 0.37], "O210": [0.36, 0.17, 2.71], "O195": [1.56, 2.07, 0.9], "O191": [-2.38, 1.37, 0.38], "O166": [-0.99, -2.04, -1.84], "O196": [-0.78, -2.74, 0.91], "O160": [1.92, -0.81, -2.27], "O151": [-0.63, 0.21, -3.08], "O182": [-3.07, -1.17, 0.08], "O165": [1.37, 2.56, -1.79], "O186": [-0.75, 3.45, 0.09], "O221": [-1.96, 1.17, 3.0]}}, "r²SCAN": {"bonds_angstrom": {"C277": {"Hf171": 2.09, "Hf201": 2.12, "Hf175": 2.15, "Hf205": 2.31}}, "broken_bonds_angstrom": {"Hf265–O270": 3.28}, "largest_move_of_a_host_atom_angstrom": {"within 5 Å": 0.63, "beyond": 0.32}}}, "other_minima_without_the_electronic_search": {"r²SCAN": [{"eV_higher": 3.29, "bonded_to": "three Hf and one O"}]}, "electrons": {"HSE06": {"oxide_edges_nearest_the_defect_in_the_clean_stack_eV": {"valence": -4.84, "conduction": 0.85}, "those_edges_as_the_layer_of_defects_shifts_them_eV": {"valence": -4.42, "conduction": 1.26}, "peaks_that_it_adds_in_that_gap": [{"eV": -3.12, "state": "filled", "states_on_the_near_atoms": 3.6, "mostly_on": ["C277"]}, {"eV": -2.56, "state": "filled", "states_on_the_near_atoms": 1.8, "mostly_on": ["C277", "Hf201"]}], "bader_electrons_gained_by_the_electrode": -0.26, "bader_charges": {"C277": -1.98, "Hf171": 2.6, "Hf201": 2.61, "Hf175": 2.63, "Hf205": 2.67}, "their_changes_from_the_clean_stack": {"Hf171": -0.17, "Hf201": -0.17, "Hf175": -0.15, "Hf205": -0.1}, "shift_of_the_oxide's_bands_eV_by_distance_from_that_interface": {"4 Å": 0.18, "6 Å": 0.32, "10 Å": 0.38, "13 Å": 0.29, "15 Å": 0.1}}, "LAK": {"oxide_edges_nearest_the_defect_in_the_clean_stack_eV": {"valence": -4.11, "conduction": 0.7}, "those_edges_as_the_layer_of_defects_shifts_them_eV": {"valence": -3.68, "conduction": 1.13}, "peaks_that_it_adds_in_that_gap": [{"eV": -2.62, "state": "filled", "states_on_the_near_atoms": 3.6, "mostly_on": ["C277"]}, {"eV": -2.06, "state": "filled", "states_on_the_near_atoms": 1.8, "mostly_on": ["C277", "Hf201"]}], "bader_electrons_gained_by_the_electrode": -0.23, "bader_charges": {"C277": -2.02, "Hf171": 2.61, "Hf201": 2.62, "Hf175": 2.64, "Hf205": 2.68}, "their_changes_from_the_clean_stack": {"Hf171": -0.16, "Hf201": -0.16, "Hf175": -0.14, "Hf205": -0.1}, "spin_on_the_near_atoms_muB": 0.0, "shift_of_the_oxide's_bands_eV_by_distance_from_that_interface": {"4 Å": 0.2, "6 Å": 0.35, "10 Å": 0.39, "13 Å": 0.29, "15 Å": 0.09}}, "r²SCAN": {"oxide_edges_nearest_the_defect_in_the_clean_stack_eV": {"valence": -4.01, "conduction": 0.57}, "those_edges_as_the_layer_of_defects_shifts_them_eV": {"valence": -3.6, "conduction": 0.98}, "peaks_that_it_adds_in_that_gap": [{"eV": -2.54, "state": "filled", "states_on_the_near_atoms": 3.3, "mostly_on": ["C277"]}, {"eV": -2.0, "state": "filled", "states_on_the_near_atoms": 1.8, "mostly_on": ["C277", "Hf201"]}], "bader_electrons_gained_by_the_electrode": -0.21, "bader_charges": {"C277": -1.93, "Hf171": 2.56, "Hf201": 2.56, "Hf175": 2.59, "Hf205": 2.63}, "their_changes_from_the_clean_stack": {"Hf171": -0.17, "Hf201": -0.17, "Hf175": -0.14, "Hf205": -0.1}, "spin_on_the_near_atoms_muB": 0.0, "shift_of_the_oxide's_bands_eV_by_distance_from_that_interface": {"4 Å": 0.19, "6 Å": 0.33, "10 Å": 0.38, "13 Å": 0.28, "15 Å": 0.09}}}, "run_times": ["search of the defect's forms with the learned potential PET-MAD (276 atoms): 246 s on 16 vCPUs (AMD EPYC).", "relaxation with r²SCAN (276 atoms): 187 s on 16 vCPUs (AMD EPYC).", "single point with r²SCAN, 3 runs (276 atoms): 1,720 to 4,545 s each on 32 vCPUs (AMD EPYC, AMD EPYC 9755).", "relaxation with r²SCAN, 7 runs (276 atoms): 895 to 3,053 s each on 32 vCPUs (AMD EPYC, AMD EPYC 9755, Intel Xeon).", "relaxations with a learned potential, and not DFT (276 atoms): 9 s on one shared H100.", "single point with r²SCAN (276 atoms): 109 s on one H200.", "single point with r²SCAN (276 atoms): 2,664 s on 60 vCPUs (Intel Xeon).", "single point with HSE06, 3 runs (276 atoms): 100 to 821 s each on one H200.", "relaxation with HSE06 (276 atoms): 51 s on one H200.", "relaxation with HSE06, 2 runs (276 atoms): 2,383 to 3,470 s each on 32 vCPUs (AMD EPYC, AMD EPYC 9755).", "run in the DFT code that needed a larger machine (276 atoms): 2,632 s on 32 vCPUs (AMD EPYC 9755).", "single point with HSE06 (276 atoms): 5,981 s on 60 vCPUs (Intel Xeon).", "single point with LAK, 2 runs (276 atoms): 1,757 to 3,896 s each on 32 vCPUs (AMD EPYC, AMD EPYC 9755)."]}